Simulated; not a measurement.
{"formula": "HfTaCAs", "space_group": "P-3m1", "property": "electric field gradients and quadrupole couplings", "method": {"name": "r²SCAN", "program": "dft", "known_error": "In our tests on 74 crystals, 83 quadrupole couplings of various elements lay typically 10% from the measured ones, and within 25% four times in five, though small ones can be far off."}, "notes": ["The gradients are for atoms at rest. Vzz is the tensor's principal value of largest size. A coupling is the size of eQVzz/h, for the isotope's tabulated quadrupole moment Q (Stone, IAEA, INDC(NDS)-0833, 2021). A site's number counts its element's sites in the structure's order.", "Spin–orbit coupling is left out, which can move the gradients at and beside Hf and Ta. In our tests it moved some heavy elements' by next to nothing, and Bi's in Bi₂Se₃ by over half."], "caution": "Some of these results are doubtful; see the notes after them.", "structure": {"cell": {"a": 3.368, "c": 12.135}, "sites": [["Hf", "2d", "1/3", "2/3", 0.1015], ["Ta", "2d", "1/3", "2/3", 0.4083], ["C", "1a", 0, 0, 0], ["C", "1b", 0, 0, 0.5], ["As", "2d", "1/3", "2/3", 0.7399]], "relaxed_in": "r²SCAN", "starting_structure": "a calculated one from the Open Quantum Materials Database"}, "values": {"sites": {"Hf": {"Vzz_1e21_V_per_m2": 2.75, "asymmetry": 0.0, "isotope": "177Hf", "quadrupole_coupling_size_MHz": 224, "highest_NQR_line_MHz": 48.1}, "Ta": {"Vzz_1e21_V_per_m2": -3.83, "asymmetry": 0.0, "isotope": "181Ta", "quadrupole_coupling_size_MHz": 294, "highest_NQR_line_MHz": 63.0}, "C1": {"Vzz_1e21_V_per_m2": 0.25, "asymmetry": 0.0}, "C2": {"Vzz_1e21_V_per_m2": 0.09, "asymmetry": 0.0}, "As": {"Vzz_1e21_V_per_m2": -2.78, "asymmetry": 0.0, "Vzz_axis": "along c", "isotope": "75As", "quadrupole_coupling_size_MHz": 20.9, "highest_NQR_line_MHz": 10.4}}}, "ground_state": {"method": "r²SCAN", "program": "dft", "energy_above_hull_meV_per_atom": 0, "magnetic_order": "none"}, "notes_on_the_results": {"notes": ["By Löwdin's projections, As's p orbital along the axis of Vzz holds 1.31 electrons, and the two across it 1.24 each on average. These counts move charge from anions to cations, so they compare only between sites with like neighbours, and to about 0.03 electron. In our tests an imbalance of under 0.2 electron followed the gradient poorly.", "At Hf, Ta, C1 and C2, a coarser mesh of k-points may change the gradient by up to a quarter, or by 0.04 × 10²¹ V/m² where it is small."]}, "run_times": {"this_property": ["r²SCAN single point with electric field gradients, 2 runs (8 atoms): 14 s (1,800 k-points) and 21 s (4,032 k-points) on 16 vCPUs (AMD EPYC).", "r²SCAN single point (8 atoms, 900 k-points): 22 s on 4 vCPUs (AMD EPYC).", "Together these used 11 vCPU-minutes."]}}